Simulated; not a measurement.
{"series": "Ions by the loss of Me from InMe(OMe)ₙ, in the gas", "what_changes": "the number of OMe ligands, n", "about": "These values are gathered from the members' own records, and the series may have further members that aren't given here. A pair of members is compared in the methods that have both. The methods disagree on it if two put it in opposite orders, each by more than any stated margin, and it's otherwise too close to tell if one is within that margin. Signs are counted likewise. A percentage is null where the mean size is within the margin. Agreement between methods doesn't show that they're right.", "quantities": [{"quantity": "the threshold at 0 K of dissociative attachment, with the electron on what is lost, in eV", "methods_and_checks": ["A threshold is the least energy that an electron has to bring for the parts at rest, with no barrier or resonance calculated, and a negative one means that the step gives out energy. Single points in PySCF, in a triple-zeta basis with diffuse functions (quadruple zeta for CCSD(T)), on ωB97X-D3(BJ) structures, with a shared spin–orbit shift and, unless the value is vertical, zero-point energy. A member may never have been made. Each ion has the lowest form that any start reached. Other isomers weren't searched for, and may lie lower. Thresholds of attachment aren't checked against measurements."], "members": [{"member": "e⁻ + InMe → In + CH3⁻", "ωB97M-V": 2.17, "PBE0-D3(BJ)": 2.22, "r²SCAN-D4": 2.15, "B2GP-PLYP-D3(BJ)": 2.22, "CCSD(T)": 2.14}, {"member": "e⁻ + InMe(OMe) → In(OMe) + CH3⁻", "ωB97M-V": 0.61, "PBE0-D3(BJ)": 0.75, "r²SCAN-D4": 0.77, "B2GP-PLYP-D3(BJ)": 0.59, "CCSD(T)": 0.54}, {"member": "e⁻ + InMe(OMe)2 → In(OMe)2 + CH3⁻", "ωB97M-V": 2.6, "PBE0-D3(BJ)": 2.55, "r²SCAN-D4": 2.38, "B2GP-PLYP-D3(BJ)": 2.58, "CCSD(T)": 2.61}], "agreement": {"margin": 0.05, "all methods": {"on_each_member's_sign": {"agree": 3, "disagree": 0}, "on_each_pair's_order": {"agree": 3, "disagree": 0}}, "PBE0-D3(BJ) against ωB97M-V": {"on_each_member's_sign": {"agree": 3, "disagree": 0}, "on_each_pair's_order": {"agree": 3, "disagree": 0}, "mean_difference": 0.0467, "mean_absolute_difference_as_percent_of_the_mean_size": 4.5, "mean_absolute_difference_in_changes_between_members_as_percent_of_their_mean_size": 9.5}, "r²SCAN-D4 against ωB97M-V": {"on_each_member's_sign": {"agree": 3, "disagree": 0}, "on_each_pair's_order": {"agree": 3, "disagree": 0}, "mean_difference": -0.0267, "mean_absolute_difference_as_percent_of_the_mean_size": 7.4, "mean_absolute_difference_in_changes_between_members_as_percent_of_their_mean_size": 19.1}, "B2GP-PLYP-D3(BJ) against ωB97M-V": {"on_each_member's_sign": {"agree": 3, "disagree": 0}, "on_each_pair's_order": {"agree": 3, "disagree": 0}, "mean_difference": 0.00333, "mean_absolute_difference_as_percent_of_the_mean_size": 1.7, "mean_absolute_difference_in_changes_between_members_as_percent_of_their_mean_size": 3.5}, "CCSD(T) against ωB97M-V": {"on_each_member's_sign": {"agree": 3, "disagree": 0}, "on_each_pair's_order": {"agree": 3, "disagree": 0}, "mean_difference": -0.03, "mean_absolute_difference_as_percent_of_the_mean_size": 2.0, "mean_absolute_difference_in_changes_between_members_as_percent_of_their_mean_size": 4.0}}}, {"quantity": "the threshold at 0 K of dissociative ionisation, in eV", "methods_and_checks": ["A threshold is the least energy that an electron has to bring for the parts at rest, with no barrier or resonance calculated, and a negative one means that the step gives out energy. Single points in PySCF, in a triple-zeta basis with diffuse functions (quadruple zeta for CCSD(T)), on ωB97X-D3(BJ) structures, with a shared spin–orbit shift and, unless the value is vertical, zero-point energy. A member may never have been made. Each ion has the lowest form that any start reached. Other isomers weren't searched for, and may lie lower. The check that follows covers only the members that are marked as within it. On 16 measured thresholds of dissociative ionisation (of halomethanes, three hydrides and three carbonyls), ωB97M-V is off by a mean of 0.25 eV (2.1%), which passes the limit of 3% that was set beforehand, as do its trends."], "members": [{"member": "e⁻ + InMe → In⁺ + CH3 + 2 e⁻", "ωB97M-V": 7.98, "PBE0-D3(BJ)": 7.97, "r²SCAN-D4": 7.93, "B2GP-PLYP-D3(BJ)": 7.9, "CCSD(T)": 7.95}, {"member": "e⁻ + InMe(OMe) → In(OMe)⁺ + CH3 + 2 e⁻", "ωB97M-V": 8.91, "PBE0-D3(BJ)": 8.83, "r²SCAN-D4": 8.88, "B2GP-PLYP-D3(BJ)": 8.88, "CCSD(T)": 8.98}, {"member": "e⁻ + InMe(OMe)2 → In(OMe)2⁺ + CH3 + 2 e⁻", "ωB97M-V": 10.08, "PBE0-D3(BJ)": 9.93, "r²SCAN-D4": 9.76, "B2GP-PLYP-D3(BJ)": 9.91, "CCSD(T)": 10.06}], "agreement": {"margin": 0.05, "all methods": {"on_each_member's_sign": {"agree": 3, "disagree": 0}, "on_each_pair's_order": {"agree": 3, "disagree": 0}}, "PBE0-D3(BJ) against ωB97M-V": {"on_each_member's_sign": {"agree": 3, "disagree": 0}, "on_each_pair's_order": {"agree": 3, "disagree": 0}, "mean_difference": -0.08, "mean_absolute_difference_as_percent_of_the_mean_size": 0.9, "mean_absolute_difference_in_changes_between_members_as_percent_of_their_mean_size": 6.7}, "r²SCAN-D4 against ωB97M-V": {"on_each_member's_sign": {"agree": 3, "disagree": 0}, "on_each_pair's_order": {"agree": 3, "disagree": 0}, "mean_difference": -0.133, "mean_absolute_difference_as_percent_of_the_mean_size": 1.5, "mean_absolute_difference_in_changes_between_members_as_percent_of_their_mean_size": 13.8}, "B2GP-PLYP-D3(BJ) against ωB97M-V": {"on_each_member's_sign": {"agree": 3, "disagree": 0}, "on_each_pair's_order": {"agree": 3, "disagree": 0}, "mean_difference": -0.0933, "mean_absolute_difference_as_percent_of_the_mean_size": 1.0, "mean_absolute_difference_in_changes_between_members_as_percent_of_their_mean_size": 6.7}, "CCSD(T) against ωB97M-V": {"on_each_member's_sign": {"agree": 3, "disagree": 0}, "on_each_pair's_order": {"agree": 3, "disagree": 0}, "mean_difference": 0.00667, "mean_absolute_difference_as_percent_of_the_mean_size": 0.4, "mean_absolute_difference_in_changes_between_members_as_percent_of_their_mean_size": 4.8}}}, {"quantity": "the threshold at 0 K of dissociative attachment, with the electron on what remains, in eV", "methods_and_checks": ["A threshold is the least energy that an electron has to bring for the parts at rest, with no barrier or resonance calculated, and a negative one means that the step gives out energy. Single points in PySCF, in a triple-zeta basis with diffuse functions (quadruple zeta for CCSD(T)), on ωB97X-D3(BJ) structures, with a shared spin–orbit shift and, unless the value is vertical, zero-point energy. A member may never have been made. Each ion has the lowest form that any start reached. Other isomers weren't searched for, and may lie lower. Thresholds of attachment aren't checked against measurements."], "members": [{"member": "e⁻ + InMe → In⁻ + CH3", "note": "One determinant may give only part of the spin–orbit lowering of the free In⁻, so thresholds that produce it may be too high.", "ωB97M-V": 1.98, "PBE0-D3(BJ)": 1.77, "r²SCAN-D4": 1.57, "B2GP-PLYP-D3(BJ)": 1.94, "CCSD(T)": 1.9}, {"member": "e⁻ + InMe(OMe) → In(OMe)⁻ + CH3", "ωB97M-V": 0.55, "PBE0-D3(BJ)": 0.45, "r²SCAN-D4": 0.35, "B2GP-PLYP-D3(BJ)": 0.45, "CCSD(T)": 0.45}, {"member": "e⁻ + InMe(OMe)2 → In(OMe)2⁻ + CH3", "ωB97M-V": 0.07, "PBE0-D3(BJ)": 0.03, "r²SCAN-D4": -0.17, "B2GP-PLYP-D3(BJ)": -0.02, "CCSD(T)": 0.04}], "agreement": {"margin": 0.05, "all methods": {"on_each_member's_sign": {"agree": 2, "disagree": 1}, "on_each_pair's_order": {"agree": 3, "disagree": 0}}, "PBE0-D3(BJ) against ωB97M-V": {"on_each_member's_sign": {"agree": 2, "disagree": 0, "too_close_to_tell": 1}, "on_each_pair's_order": {"agree": 3, "disagree": 0}, "mean_difference": -0.117, "mean_absolute_difference_as_percent_of_the_mean_size": 13.5, "mean_absolute_difference_in_changes_between_members_as_percent_of_their_mean_size": 8.9}, "r²SCAN-D4 against ωB97M-V": {"on_each_member's_sign": {"agree": 2, "disagree": 1}, "on_each_pair's_order": {"agree": 3, "disagree": 0}, "mean_difference": -0.283, "mean_absolute_difference_as_percent_of_the_mean_size": 32.7, "mean_absolute_difference_in_changes_between_members_as_percent_of_their_mean_size": 11.0}, "B2GP-PLYP-D3(BJ) against ωB97M-V": {"on_each_member's_sign": {"agree": 2, "disagree": 0, "too_close_to_tell": 1}, "on_each_pair's_order": {"agree": 3, "disagree": 0}, "mean_difference": -0.0767, "mean_absolute_difference_as_percent_of_the_mean_size": 8.8, "mean_absolute_difference_in_changes_between_members_as_percent_of_their_mean_size": 3.1}, "CCSD(T) against ωB97M-V": {"on_each_member's_sign": {"agree": 2, "disagree": 0, "too_close_to_tell": 1}, "on_each_pair's_order": {"agree": 3, "disagree": 0}, "mean_difference": -0.07, "mean_absolute_difference_as_percent_of_the_mean_size": 8.1, "mean_absolute_difference_in_changes_between_members_as_percent_of_their_mean_size": 3.7}}}]}